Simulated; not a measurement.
{"formula": "C6H7BrO4", "space_group": "P-1", "property": "orbital make-up of the electronic states", "method": {"name": "r²SCAN+rVV10, with Löwdin's projections of the states", "program": "our DFT code", "known_error": "In our tests on 61 crystals, our DFT code and VASP agreed within 0.05 eV on a centre and 1 point on a share nine times in ten, but another choice of orbitals often changes a share by 10 to 60% of itself, and typically moves a centre by 0.1 eV, or by 0.3 for an early metal's d and 0.7 for a metal's p."}, "notes": ["Our DFT code projects the states on free atoms' orbitals, made orthogonal by Löwdin's method, and our own script averages over energy, so counts and shares are approximate.", "A shell's centre is the mean energy of the middle 80% of its filled states, over all its element's atoms, and its marks are the means around their 10% and 90% points. Its count includes its share of the bonds, so a formally empty shell has one too.", "Energies are from the valence-band top, and states are counted down to −12 eV. A shell may have gaps between its marks, so its centre is a mean and needn't be a level. Weight in a distant band can pull a mark far out, and the centre too.", "The shares of the highest filled and the lowest empty state are means over any states that are degenerate with them. Those within 0.3 eV can differ, since a flatter band nearby can outweigh that state.", "The rest of the states lies in shells that aren't named, such as most elements' outer s, or in no orbital, as between the atoms.", "These states are calculated without spin–orbit coupling, which would split Br 4p.", "The remaining notes are on the crystal's structure and ground state.", "In a crystal of molecules, the gap in r²SCAN+rVV10 was typically 35 to 45% narrower than by G₀W₀ in our tests."], "caution": "Some of these results are doubtful; see the notes after them.", "structure": {"cell": {"a": 5.929, "b": 6.199, "c": 11.453, "alpha": 81.48, "beta": 88.43, "gamma": 62.07}, "sites": [["C", "2i", 0.1092, 0.4292, 0.2226], ["C", "2i", 0.142, 0.3112, 0.6803], ["C", "2i", 0.1487, 0.3464, 0.8126], ["C", "2i", 0.1455, 0.1489, 0.9057], ["C", "2i", 0.1576, 0.0742, 0.6546], ["C", "2i", 0.3061, 0.3952, 0.602], ["H", "2i", -0.0076, 0.108, 0.8844], ["H", "2i", 0.0101, 0.0398, 0.699], ["H", "2i", 0.1132, 0.2126, 0.9913], ["H", "2i", 0.1328, 0.0843, 0.5598], ["H", "2i", 0.3276, 0.9807, 0.9107], ["H", "2i", 0.3448, 0.922, 0.6851], ["H", "2i", 0.3778, 0.7154, 0.4716], ["O", "2i", 0.123, 0.4814, 0.3324], ["O", "2i", 0.2292, 0.6134, 0.562], ["O", "2i", 0.2631, 0.2605, 0.1781], ["O", "2i", 0.4725, 0.7849, 0.4165], ["Br", "2i", 0.3995, 0.443, 0.8593]], "relaxed_in": "r²SCAN+rVV10", "starting_structure": "a measured one from the Crystallography Open Database"}, "values": {"filled_shells": {"C 2p": {"electrons_per_atom": 2.5, "centre_eV": -4.51, "lower_mark_eV": -8.6, "upper_mark_eV": -1.8}, "H 1s": {"electrons_per_atom": 0.7, "centre_eV": -4.77, "lower_mark_eV": -10.6, "upper_mark_eV": -2.1}, "O 2p": {"electrons_per_atom": 4.6, "centre_eV": -3.6, "lower_mark_eV": -7.9, "upper_mark_eV": -0.7}, "Br 4p": {"electrons_per_atom": 5.1, "centre_eV": -1.1, "lower_mark_eV": -4.6, "upper_mark_eV": -0.2}}, "shares_within_0.3_eV_of_the_valence_band_top_percent": {"Br 4p": 45, "O 2p": 36, "C 2p": 14, "H 1s": 2, "the rest": 3}, "shares_within_0.3_eV_of_the_conduction_band_bottom_percent": {"C 2p": 40, "Br 4p": 23, "O 2p": 22, "H 1s": 3, "the rest": 13}, "shares_of_the_highest_filled_state_percent": {"Br 4p": 41, "O 2p": 38, "C 2p": 16, "H 1s": 2, "the rest": 3}, "shares_of_the_lowest_empty_state_percent": {"C 2p": 42, "Br 4p": 24, "O 2p": 19, "H 1s": 4, "the rest": 11}}, "ground_state": {"method": "r²SCAN+rVV10", "program": "our DFT code", "energy_above_hull_meV_per_atom": 231, "magnetic_order": "none"}, "notes_on_the_results": {"notes": ["What a shell has below the lowest energy that is counted, as in the 2s bands of N, O and F, is left out, so its count can be short. That limit may run through a band here, so the marks and centres of H 1s may depend on it.", "The remaining notes are on the crystal's structure and ground state.", "Its volume ends 6% smaller than in the measured structure from which it began. The calculation leaves out thermal and zero-point expansion."]}, "run_times": {"this_property": ["Our DFT code, r²SCAN+rVV10 single point with density of states (36 atoms, 75 k-points, 550-point k-mesh for the density of states): 99 s on 16 vCPUs (Intel Xeon)."]}}